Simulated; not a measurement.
{"title": "ClF₃ breaking the Si–O back bond of (*O)₃SiF, on amorphous SiO₂ with 4.1 F per nm², at site 1", "sort": "cleavage of a back bond", "process": "chemical etching, by neutral molecules or atoms in a vacuum, with no ions, light or solvent", "equation": "(*O)₃SiF + ClF₃(g) → (*O)₂SiF₂ + *OClF₂", "notation": "A star marks an atom that is bound to the rest of the solid, a dot a dangling bond, and (g) one molecule or atom in the gas.", "surface": "amorphous SiO₂ with 4.1 F per nm². The values are those of this slab's site 1 alone, and a glass's other sites can differ widely, even with the same formula.", "molecules": ["ClF₃, chlorine trifluoride"], "series": [{"series": "A molecule breaks one of a surface atom's bonds (the proton's relay: none; the surface: amorphous SiO₂ with 4.1 F per nm²; the site: 1; the bond: to *O (a back bond); the atom's end groups: F; the atom's bonds to the solid: 3)", "what_changes": "the etchant", "here": "ClF₃"}, {"series": "A molecule breaks one of a surface atom's bonds (the etchant: ClF₃; the proton's relay: none; the atom's end groups: F; the atom's bonds to the solid: 3; the kind of bond: one to the solid)", "what_changes": "the surface and its site, and where an atom has unlike bonds the one that breaks", "here": "amorphous SiO₂ with 4.1 F per nm²; site 1; (*O)₃SiF; bond to *O (a back bond)"}, {"series": "A molecule breaks one of a surface atom's bonds (the etchant: ClF₃; the proton's relay: none; the surface: amorphous SiO₂ with 4.1 F per nm²; the site: 1; the atom's end groups at first: F; the kind of bond: one to the solid; the earlier steps' gas: HF)", "what_changes": "the number of earlier steps on that atom", "here": "0, (*O)₃SiF, bond to *O (a back bond)"}], "method": {"slab": "The slab was cut from a glass that the learned potential PET-MAD-S 1.6 quenched from the melt, and that r²SCAN+rVV10 relaxed to zero stress. Its lower part is held, and the cut bonds there are capped with H or OH. That potential chose which silanols to condense, and annealed the top, and r²SCAN+rVV10 then chose among several forms. F took the place of every silanol's OH, and one Si bears two. For this record DFT relaxed all but the 34 held atoms of the slab's 95 (Si₂₉H₆O₅₄F₆), in a periodic cell of 12.05 by 12.04 Å at 91° (1.45 nm²) that is 25 Å high. The cell's sides and the held atoms' places were set beforehand, with our DFT code, another plane-wave PAW code.", "dft": "Plane-wave PAW DFT in VASP 6.6.1, with a cutoff of 500 eV, the Γ point alone, Gaussian smearing of 0.01 eV and a dipole correction. Each gas is one molecule in a box, at the same cutoff. The PAW datasets are VASP's Cl_h, F_GW_new, H_GW, O_GW_new and Si, whose projectors are applied in real space on slabs. Structures were converged on r²SCAN+rVV10's own forces, to 0.03 eV/Å unless a doubt says otherwise, by our optimiser, in which a learned potential only chooses the next point. Each energy is then a single point from a fresh start, with its total moment held at a whole number. Where a closed shell on a slab had orbitals that polarise easily, or a narrow gap, a start with opposed moments was tried too, and a triplet if that won, if the gap was narrow or, in r²SCAN+rVV10, if one atom had filled and empty levels close together. A molecule with a small gap was tried at other total moments. Other methods began from r²SCAN+rVV10's moments, and on a slab kept an open shell's total. The lowest state is given, and that search can miss a lower one. The values in HSE06-D3(BJ), rev-vdW-DF2 and RPBE are such single points on r²SCAN+rVV10's structures, and not those methods' own minima or saddles. RPBE has no dispersion term, so can put a state that dispersion binds, as it does a large adsorbed molecule, far too high. Short launches in RPBE start each run, seed its spins, and print the charges of r²SCAN+rVV10's orbitals, which they then hold still. Their energies and forces, of which VASP can warn, aren't used. HSE06's exact exchange is on VASP's coarser grid (PRECFOCK = Fast), which by an estimate puts about 1% of such cases off by 0.02 to 0.05 eV, or over 10% of a small value.", "search": "Paths were searched with the potential PET-MAD (PET-MAD-S 1.6, learned from r²SCAN without spin), with D3(BJ) added. From 6 choices of reacting atoms it relaxed 112 poses with the bonds half made, tried to climb from 16 of them to saddles, and drove the bonds from 10 other starts, and found 23 paths, repeats included. 4 of the lowest paths were then tried in DFT. The record gives one that runs downhill from the gas if there is one, and otherwise the lowest, preferring those without side reactions. Each saddle has a negative curvature in DFT, and was followed down on both sides. A lower path, or another reaction altogether, may exist. Any barrier between the gas and the path's start wasn't searched for in DFT. Beside those counts, a second search from 40 new starts, with another learned potential, offered DFT two further paths. The path that is given came from it. Paths that begin after some other reaction were refused. That was so for 1 of the first search's tries, so another reaction may come first. The lowest product was also sought by a second search, from new starts.", "clusters": "A value “on a cluster” is the slab's in HSE06-D3(BJ), plus the named method's less HSE06-D3(BJ)'s on H5ClF4O3Si2, which is cut from each structure around the reacting atoms, with H on its 5 cut bonds. A gas is its own cluster. Those runs are PySCF's, all-electron and scalar-relativistic (X2C), with density fitting and no counterpoise correction. The functionals are in x2c-TZVPPall with added diffuse functions, and the VV10 and rVV10 terms are evaluated on densities that were converged without them. CCSD(T) is on restricted Hartree–Fock orbitals in x2c-TZVPPall, with a frozen core, and without the empty natural orbitals that MP2 and HSE06 hardly fill. MP2 adds those orbitals and the step to x2c-QZVPPall with diffuse functions, without extrapolating. Whatever the cluster leaves out, such as most of a molecule's binding by dispersion, stays the hybrid's. As a test of the cut, the change from r²SCAN+rVV10 to HSE06-D3(BJ) in the barrier differs by 0.04 eV between cluster and slab, or 5% of that value. In six steps of deposition, ωB97M-V's values on a cluster lay a mean 0.07 eV (6%) from its values on the whole slab in our DFT code, mostly binding more, and 0.19 eV (25%) for one adsorption.", "zero_point_terms": "They are harmonic, from the vibrations of 10 atoms at and around the reacting bonds, with all the others held. DFT's are from central differences of 0.03 Å, which soften the turning of an X–H, so that a free H₂'s or HF's reads up to about 200i cm⁻¹. "}, "known_errors": ["Where 17 saddles from the same search were set against experiments, mostly for small molecules on silicon and metals, r²SCAN+rVV10's energy from the gas was off by 0.38 eV on average (70% of their mean size), and too low in 16. Against seven measured activation energies of eliminations from silanes, halodisilanes and germanes in the gas, r²SCAN+rVV10 with zero-point terms was off by 0.18 eV on average (8%), and missed our mark on the changes between like reactions (0.28 eV off, or about 100% of their mean size). On those molecules ωB97M-V (7%) and CCSD(T) (5%) met our marks. The highest step of one atom's removal didn't predict the measured activation energies of eight whole etches of Si and SiO₂, and missed our mark. Three of those, all by halogens or their atoms, had a stage for which no path to a stable product was found, and the other five were off by 0.8 eV on average (about 80%). These checks, and any counts of repeated searches, are from calculations in our DFT code, another code. The quickest 26 of 28 steps that were searched afresh in both codes had the same sort of outcome, though in one a search found only a part of the path. Their r²SCAN+rVV10 barriers and other energies differed by a mean 0.018 eV (under 2%), and by at most 0.05 eV but for two reaction energies (0.13 and 0.28 eV), whose searches probably found different products. The other 2 weren't compared.", "In a random 44 steps with a whole barrier, a harder search from another seed moved that by a mean 0.04 eV (3%), and lowered no highest saddle by over 0.05 eV, but in two it found only a barrier 0.3 or 0.5 eV (5 or 48%) higher. Of eight with a partial or stray path, it lowered one by 1.05 eV (75% of those barriers' mean). Of 11 with no barrier, it gave a saddle in one. ", "Energies are electronic ones, extrapolated to no smearing, with no zero-point, thermal or entropy terms and no spin–orbit coupling. They hold for this slab and coverage, and the slab's size wasn't varied for this case."], "doubts": ["In this step both of the molecule's halves form new bonds. A step in which one atom is taken and the rest escapes as a radical wasn't searched, and may be easier."], "reacting_bonds": {"mechanism_searched": "The reacting Si atom gains F, and the O atom from which it parts gains ClF₂.", "site_and_mechanism": "directly", "bonds_to_form": ["Si74–F97", "O63–Cl96"], "bonds_to_break": ["F97–Cl96", "Si74–O63"]}, "outcome": "One saddle was found on the path.", "values": [{"quantity": "barrier", "definition": "The energy of the saddle less that of the adsorbed complex. The path itself starts 0.14 eV above the latter, and no barrier between those two was calculated.", "eV": {"r²SCAN+rVV10": 0.83, "CCSD(T) on a cluster": 1.05, "HSE06-D3(BJ)": 1.01, "rev-vdW-DF2": 0.71, "RPBE": 0.86, "ωB97M-V on a cluster": 1.05}, "agreement": "The slab's 3 methods with dispersion span 0.30 eV, or 36% of r²SCAN+rVV10's value.", "zero_point_term_to_add_eV": {"r²SCAN+rVV10": -0.01}}, {"quantity": "saddle's energy from the gas", "definition": "The energy of the saddle less that of the reactants apart. It's negative where the saddle lies below the gas's level.", "eV": {"r²SCAN+rVV10": 0.29, "CCSD(T) on a cluster": 0.67, "HSE06-D3(BJ)": 0.63, "rev-vdW-DF2": 0.28, "RPBE": 1.3, "ωB97M-V on a cluster": 0.66}, "agreement": "The slab's 3 methods with dispersion agree on the sign, and span 0.35 eV, or 121% of r²SCAN+rVV10's value. RPBE, without dispersion, has the same sign as r²SCAN+rVV10.", "zero_point_term_to_add_eV": {"r²SCAN+rVV10": 0.01}}, {"quantity": "reverse barrier", "definition": "The energy of the saddle less that of the path's end.", "eV": {"r²SCAN+rVV10": 1.59, "CCSD(T) on a cluster": 1.9, "HSE06-D3(BJ)": 1.83, "rev-vdW-DF2": 1.5, "RPBE": 1.96, "ωB97M-V on a cluster": 1.82}, "agreement": "The slab's 3 methods with dispersion span 0.33 eV, or 21% of r²SCAN+rVV10's value.", "zero_point_term_to_add_eV": {"r²SCAN+rVV10": 0.0}}, {"quantity": "largest rise", "definition": "Each method's own largest rise from one state to a later one, between the reactants and the products, among the states that it calculated. In r²SCAN+rVV10 it's from the adsorbed complex to the saddle.", "eV": {"r²SCAN+rVV10": 0.83, "CCSD(T) on a cluster": 1.05, "HSE06-D3(BJ)": 1.01, "rev-vdW-DF2": 0.71, "RPBE": 1.3, "ωB97M-V on a cluster": 1.05}, "agreement": "The slab's 3 methods with dispersion span 0.30 eV, or 36% of r²SCAN+rVV10's value.", "zero_point_term_to_add_eV": {"r²SCAN+rVV10": -0.01}}, {"quantity": "adsorption energy", "definition": "The energy of the adsorbed complex less that of the reactants apart. It's negative where the gas binds, before it reacts. Only places near the reacting sites were searched.", "eV": {"r²SCAN+rVV10": -0.54, "CCSD(T) on a cluster": -0.39, "HSE06-D3(BJ)": -0.38, "rev-vdW-DF2": -0.43, "RPBE": 0.44, "ωB97M-V on a cluster": -0.38}, "agreement": "The slab's 3 methods with dispersion agree on the sign, and span 0.16 eV, or 30% of r²SCAN+rVV10's value. RPBE, without dispersion, has the opposite sign to r²SCAN+rVV10.", "zero_point_term_to_add_eV": {"r²SCAN+rVV10": 0.02}}, {"quantity": "reaction energy", "definition": "The energy of the path's end less that of the reactants apart. It's negative where the step releases energy. The product is the minimum in which this path ends, and may not be the lowest.", "eV": {"r²SCAN+rVV10": -1.3, "CCSD(T) on a cluster": -1.24, "HSE06-D3(BJ)": -1.2, "rev-vdW-DF2": -1.22, "RPBE": -0.65, "ωB97M-V on a cluster": -1.16}, "agreement": "The slab's 3 methods with dispersion agree on the sign, and span 0.10 eV, or 8% of r²SCAN+rVV10's value. RPBE, without dispersion, has the same sign as r²SCAN+rVV10.", "zero_point_term_to_add_eV": {"r²SCAN+rVV10": 0.02}}, {"quantity": "reaction energy to the lowest product found", "definition": "The same equation's energy, to the lowest product of a separate search over sites and conformers, which a learned potential proposed and DFT relaxed. No path to that product was calculated. This case's series take this value. Its route or site: directly. In it O63 is bonded to Cl96 and Si48; Si74 is bonded to F98, F94, O78 and O77; Cl96 is bonded to O63, F97 and F99; F98 is bonded to Si74.", "eV": {"r²SCAN+rVV10": -1.97, "HSE06-D3(BJ)": -1.87, "rev-vdW-DF2": -1.85, "RPBE": -1.25}, "agreement": "The slab's 3 methods with dispersion agree on the sign, and span 0.12 eV, or 6% of r²SCAN+rVV10's value. RPBE, without dispersion, has the same sign as r²SCAN+rVV10."}], "rate_constants": {"about": "log₁₀ of rates in s⁻¹ over one saddle at one site, by harmonic transition-state theory. Each takes its method's energies, and r²SCAN+rVV10's quantum vibrations of the atoms that the zero-point terms cover, with those under 50 cm⁻¹ raised to that. The spread is that of the methods with dispersion. It isn't the whole error, since tunnelling, other paths, anharmonic motion and the other atoms' entropy are left out. None is given where a barrier is too low for the theory, or from a molecule that the method binds by under 3kT. They haven't been checked against measurements, and aren't rates of growth or etching.", "tables": [{"of": "From the gas over the saddle. It's for a free site and an ideal gas at 1 Torr, and holds while adsorbed molecules mostly desorb again. None is given where they would mostly fill the site.", "rates": [{"celsius": 25, "log10_per_second": {"r²SCAN+rVV10": -5.2, "CCSD(T) on a cluster": -11.6, "HSE06-D3(BJ)": -11.0, "rev-vdW-DF2": -5.0, "RPBE": -22.4, "ωB97M-V on a cluster": -11.5}, "spread_in_decades": 6.6}, {"celsius": 250, "log10_per_second": {"r²SCAN+rVV10": -2.8, "CCSD(T) on a cluster": -6.4, "HSE06-D3(BJ)": -6.1, "rev-vdW-DF2": -2.7, "RPBE": -12.5, "ωB97M-V on a cluster": -6.4}, "spread_in_decades": 3.7}, {"celsius": 600, "log10_per_second": {"r²SCAN+rVV10": -1.3, "CCSD(T) on a cluster": -3.4, "HSE06-D3(BJ)": -3.2, "rev-vdW-DF2": -1.2, "RPBE": -7.1, "ωB97M-V on a cluster": -3.4}, "spread_in_decades": 2.2}]}, {"of": "From the adsorbed complex over the saddle. The molecule can desorb instead, so this doesn't rank gases by how readily they react.", "rates": [{"celsius": 25, "log10_per_second": {"r²SCAN+rVV10": -2.3, "CCSD(T) on a cluster": -6.0, "HSE06-D3(BJ)": -5.3, "rev-vdW-DF2": -0.3, "RPBE": null, "ωB97M-V on a cluster": -5.9}, "spread_in_decades": 5.7}, {"celsius": 250, "log10_per_second": {"r²SCAN+rVV10": 3.6, "CCSD(T) on a cluster": 1.5, "HSE06-D3(BJ)": 1.9, "rev-vdW-DF2": 4.8, "RPBE": null, "ωB97M-V on a cluster": 1.6}, "spread_in_decades": 3.3}, {"celsius": 600, "log10_per_second": {"r²SCAN+rVV10": 6.8, "CCSD(T) on a cluster": 5.5, "HSE06-D3(BJ)": 5.8, "rev-vdW-DF2": 7.5, "RPBE": null, "ωB97M-V on a cluster": 5.5}, "spread_in_decades": 2.0}]}, {"of": "Backwards from the path's end over the saddle.", "rates": [{"celsius": 25, "log10_per_second": {"r²SCAN+rVV10": -15.3, "CCSD(T) on a cluster": -20.5, "HSE06-D3(BJ)": -19.4, "rev-vdW-DF2": -13.7, "RPBE": -21.5, "ωB97M-V on a cluster": -19.1}, "spread_in_decades": 6.8}, {"celsius": 250, "log10_per_second": {"r²SCAN+rVV10": -3.8, "CCSD(T) on a cluster": -6.8, "HSE06-D3(BJ)": -6.1, "rev-vdW-DF2": -2.9, "RPBE": -7.3, "ωB97M-V on a cluster": -6.0}, "spread_in_decades": 3.9}, {"celsius": 600, "log10_per_second": {"r²SCAN+rVV10": 2.3, "CCSD(T) on a cluster": 0.5, "HSE06-D3(BJ)": 0.9, "rev-vdW-DF2": 2.8, "RPBE": 0.2, "ωB97M-V on a cluster": 1.0}, "spread_in_decades": 2.3}]}]}, "states": {"about": "All of these are r²SCAN+rVV10's, unless a key names another method. An atom's number is its place in the cell, and a bonded neighbour is any atom within about 1.3 times the sum of the covalent radii, which at a saddle can be a mere contact. Energies count from the surface before the step, with any arriving gas far away. An imaginary wavenumber is from DFT's curvature along a direction that the optimiser's model gave, so its size is roughly a lower limit. A slab's gap and edges are those of the whole thin slab at its k-points, surface states and underside included, so they aren't the material's own. Where a molecule has no bound empty level, its LUMO is a state of its box. The dipole is the whole cell's, and is positive where its positive end is on top. Bader's charges are from VASP's smooth valence density, in basins that critic2 found, and in tests lay up to 0.23 e from those of our DFT code (about 6% of Si's, and 10% of H's). ", "in_order": [{"state": "the surface before the step", "is": "a minimum", "lengths_Å": {"Si74–O63": 1.64}, "bonded_neighbours_Å": {"O63": "Si48 1.62, Si74 1.64", "Si74": "F94 1.56, O77 1.61, O78 1.62, O63 1.64"}, "bader_charges_e": {"O63": -1.62, "Si74": 3.26}, "gap_eV": {"r²SCAN+rVV10": 6.49, "HSE06-D3(BJ)": 7.63}, "band_edges_from_the_vacuum_eV": {"r²SCAN+rVV10": {"highest_filled": -8.84, "lowest_empty": -2.35}, "HSE06-D3(BJ)": {"highest_filled": -9.82, "lowest_empty": -2.19}}, "dipole_e_Å": -0.9, "angles_deg": {"Si74–O63–Si48": 125}}, {"state": "the arriving gas", "is": "a molecule of ClF₃", "lengths_Å": {"F97–Cl96": 1.72}, "bonded_neighbours_Å": {"Cl96": "F98 1.61, F97 1.72, F99 1.72", "F97": "Cl96 1.72"}, "bader_charges_e": {"Cl96": 1.3, "F97": -0.47}, "homo_lumo_gap_eV": {"r²SCAN+rVV10": 3.45, "HSE06-D3(BJ)": 5.15}}, {"state": "the adsorbed complex", "is": "a minimum off the path, the lowest that was found with the gas whole, which may lie at another site", "energy_eV": -0.54, "lengths_Å": {"F97–Cl96": 1.74, "Cl96–O38": 2.85, "F99–Si45": 3.21}, "bonded_neighbours_Å": {"O38": "Si34 1.64, Si45 1.65", "Si45": "O59 1.61, O55 1.62, O38 1.65, O32 1.66", "Cl96": "F98 1.61, F99 1.72, F97 1.74", "F97": "Cl96 1.74", "F99": "Cl96 1.72"}, "bader_charges_e": {"O38": -1.61, "Si45": 3.24, "Cl96": 1.29, "F97": -0.49, "F99": -0.47, "sum over the atoms from the gas": -0.03}, "gap_eV": {"r²SCAN+rVV10": 3.59, "HSE06-D3(BJ)": 5.29}, "dipole_e_Å": -0.92}, {"state": "the path's start", "is": "a minimum", "energy_eV": -0.4, "lengths_Å": {"Si74–F97": 3.74, "O63–Cl96": 2.79, "F97–Cl96": 1.71, "Si74–O63": 1.64}}, {"state": "the saddle", "is": "a saddle", "energy_eV": 0.29, "lengths_Å": {"Si74–F97": 1.69, "O63–Cl96": 2.04, "F97–Cl96": 2.15, "Si74–O63": 1.94}, "angles_deg": {"Cl96–F97–Si74": 108, "O63–Si74–F97": 79, "F97–Cl96–O63": 67, "Si74–O63–Cl96": 103}, "bonded_neighbours_Å": {"O63": "Si48 1.65, Si74 1.94, Cl96 2.04", "Si74": "F94 1.60, F97 1.69, O77 1.62, O78 1.66, O63 1.94", "Cl96": "F99 1.63, F98 1.68, O63 2.04", "F97": "Si74 1.69"}, "bader_charges_e": {"O63": -1.37, "Si74": 3.28, "Cl96": 1.25, "F97": -0.74, "sum over the atoms from the gas": -0.29}, "gap_eV": {"r²SCAN+rVV10": 3.23, "HSE06-D3(BJ)": 4.59}, "dipole_e_Å": -1.08}, {"state": "the path's end", "is": "a minimum", "energy_eV": -1.3, "lengths_Å": {"Si74–F97": 1.57, "O63–Cl96": 1.74, "F97–Cl96": 4.13, "Si74–O63": 3.86}, "bonded_neighbours_Å": {"O63": "Si48 1.63, Cl96 1.74", "Si74": "F97 1.57, F94 1.57, O78 1.60, O77 1.61", "Cl96": "F99 1.65, F98 1.74, O63 1.74", "F97": "Si74 1.57"}, "bader_charges_e": {"O63": -1.16, "Si74": 3.28, "Cl96": 1.21, "F97": -0.83, "sum over the atoms from the gas": -0.5}, "gap_eV": {"r²SCAN+rVV10": 3.13, "HSE06-D3(BJ)": 4.72}, "dipole_e_Å": -0.95}]}, "structures": {"about": "Positions in Å of the reacting groups and the atoms that hold them, with the vacuum along +z. The minima and saddles are r²SCAN+rVV10's. The slab is periodic in its plane, so two bonded atoms may be printed a cell apart.", "the path's start": "Si48 7.61 2.43 11.98; O63 7.11 2.76 13.50; Si74 7.42 1.88 14.85; O77 6.22 0.80 14.97; O78 8.78 1.03 14.88; F94 7.32 2.85 16.07; Cl96 4.78 4.13 14.21; F97 4.15 3.50 15.67; F98 3.92 5.47 14.47; F99 5.33 4.86 12.73", "the saddle": "Si48 7.62 2.43 11.97; O63 6.98 2.76 13.46; Si74 7.35 1.94 15.18; O77 6.15 0.84 15.08; O78 8.62 1.12 14.50; F94 8.00 1.96 16.64; Cl96 5.55 4.14 13.91; F97 6.43 3.27 15.66; F98 4.40 5.25 14.43; F99 5.31 4.53 12.34", "the path's end": "Si48 7.52 2.56 11.96; O63 6.87 3.20 13.31; Si74 8.08 0.79 16.08; O77 6.96 0.33 15.01; O78 9.54 0.30 15.65; F94 7.75 0.19 17.48; Cl96 5.51 4.26 13.53; F97 8.02 2.36 16.19; F98 4.10 5.22 13.84; F99 4.48 3.03 13.16"}, "notes_on_the_results": {"doubts": ["This is one patch of 1.5 nm² of one glass, whose sites differ from each other and from other patches'. It has strained small rings, and hollows about 5 Å deep. Its highest filled level lies at its back."]}, "run_times": ["search for the lowest product with the learned potential PET-MAD and D3(BJ), 2 runs (99 atoms): 500 to 539 s each on 16 vCPUs (AMD EPYC).", "search for the step's paths with the learned potential PET-MAD and D3(BJ) (99 atoms): 2,566 s on 16 vCPUs (AMD EPYC).", "starts for a second search with the learned potential PET-MAD and D3(BJ) (99 atoms): 557 s on 8 vCPUs (AMD EPYC).", "searches for saddles and their ends with a learned potential, and not DFT (99 atoms): 113 s on one shared H100.", "single points on a second search's paths with the learned potential PET-MAD and D3(BJ) (99 atoms): 87 s on 4 vCPUs (AMD EPYC).", "first guesses at the step's saddles with the learned potential PET-MAD and D3(BJ) (99 atoms): 429 s on 16 vCPUs (AMD EPYC).", "relaxations with a learned potential, and not DFT (99 atoms): 19 s on one shared H100.", "checks of the proposed structures with the learned potential PET-MAD and D3(BJ) (99 atoms): 34 s on 8 vCPUs (AMD EPYC).", "single points of a molecule or a capped cluster in HSE06-D3(BJ), ωB97M-V, r²SCAN+rVV10, in a triple-zeta basis, in PySCF, 5 runs (4 to 15 atoms): 24 to 149 s each on 8 vCPUs (AMD EPYC, Intel Xeon).", "CCSD(T) of a molecule or a capped cluster in a triple-zeta basis, with MP2 in a quadruple-zeta one, in PySCF, 2 runs (4 to 11 atoms): 34 to 88 s each on 8 vCPUs (AMD EPYC, Intel Xeon).", "CCSD(T) of a molecule or a capped cluster in a triple-zeta basis, with MP2 in a quadruple-zeta one, in PySCF, 3 runs (15 atoms): 1,286 to 1,390 s each on 16 vCPUs (AMD EPYC, Intel Xeon)."]}